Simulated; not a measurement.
{"formula": "BeZnSn2As4", "space_group": "I-4", "property": "doping limits", "method": {"name": "r²SCAN supercells of the charged native defects, at one k-point, corrected for their size, and set against HSE06's band edges", "program": "VASP 6.6.1, with our DFT code for the band edges and the permittivity, and pydefect 0.10.1 for the correction", "known_error": "Where two crystals' limits differed by 0.75 eV or more, the one with the lower value had reached the higher measured carrier density in 26 of 26 p-type pairs, mostly against three oxides, and 36 of 47 n-type ones, and in wide gaps the limits can be too hopeful by 0.7 eV or more."}, "notes": ["The limits are from vacancies of Be, Zn, Sn and As; interstitial Be, Zn, Sn and As; the antisites As on Be, As on Zn, As on Sn, Be on As, Zn on As, Sn on Be, Sn on Zn, Be on Sn, Zn on Sn and Sn on As. Net charges are in brackets, with any spin. With its electrons paired, each is taken at its usual charges, or, if it has none, at growing charges of both signs, up to one that is too great for it, and beyond 4 only as far as its ions' full charges lead. Unpaired electrons are tried where one of those states has a level for them. A listed state needn't be the defect's stable one anywhere in the gap, and at a high charge may include carriers that the host traps beside it. The supercell has 48 atoms, and its images lie 10.7 Å apart. There, at one mean-value k-point, away from Γ, VASP relaxed 96 defect structures with PBEsol, and then, with r²SCAN, each defect's best at each charge that it held. A relaxation stops, often at its first step in the second functional, once it is predicted to gain under 4 meV more in the first or 8 meV in the second, and that gain is counted. One that runs out of steps may have up to 50 meV left. The size correction (after Kumagai and Oba) uses a static permittivity of 14.3 to 14.4 by axis.", "A limit is the Fermi level at which the first of these native defects costs nothing, and says nothing of whether a dopant dissolves or is shallow.", "The remaining notes are on the crystal's structure and ground state.", "With spin–orbit coupling a gap in r²SCAN is usually too narrow, so it needn't be nearer the real one than the gap without."], "caution": "Some of these results are doubtful; see the notes after them.", "values": {"host_band_gap_eV": 1.15, "p_type_limit_above_valence_band_eV": -0.28, "n_type_limit_below_conduction_band_eV": 0.04, "growth_for_these_limits": "the best for each doping"}, "structure": {"cell": {"a": 5.73, "c": 11.554}, "sites": [["Be", "2a", 0, 0, 0], ["Zn", "2c", 0, 0.5, 0.25], ["Sn", "2b", 0, 0, 0.5], ["Sn", "2d", 0, 0.5, 0.75], ["As", "8g", 0.2119, 0.2362, 0.1197]], "relaxed_in": "r²SCAN", "starting_structure": "a calculated one from the Open Quantum Materials Database"}, "ground_state": {"method": "r²SCAN", "program": "our DFT code", "energy_above_hull_meV_per_atom": 5, "magnetic_order": "none"}, "notes_on_the_results": {"notes": ["Aligned by the mean electrostatic potential, HSE06's valence-band top lies 0.19 eV below r²SCAN's, and its conduction-band bottom 0.17 eV above r²SCAN's, whose gap is 0.79 eV with the supercell's settings. These values leave out spin–orbit coupling, which narrows the ground state's gap by 0.11 eV. The chemical potentials are bounded by the crystal's competing phases, calculated in our DFT code with r²SCAN at 0 K. Any lower form of its own formula is ignored. These energies put the crystal 5 meV per atom above its competing phases of other formulas, which is within the functional's error, so it is taken as level with them, which narrows the chemical potentials' range or fixes them.", "p-type limit: −0.28 eV, counted from the valence-band top into the gap, and so inside the band. Only with the Fermi level there would Sn on Zn (2+) cost nothing. By HSE06's edges that is too near the edge to tell whether p-type doping is hindered. This is with chemical potentials, counted from the elements at 0 K, of −0.14 eV for Be, −0.18 eV for Zn, −0.29 eV for Sn and −0.29 eV for As, in equilibrium with solid BeSnAs₂ from the Materials Project, solid ZnSnAs₂ from the Materials Project, solid BeAs₂ (structure by analogy) and solid Zn₃As₂ from the Materials Project. The limit depends on how stable solid BeAs₂ really is, for which only a predicted structure was used.", "In that growth, with the Fermi level at the valence-band top, the formation energies, in the order in which the donors would pin it, are 0.56 eV for Sn on Zn (2+), 0.64 eV for Sn on Be (2+), 1.24 eV for interstitial Zn (2+), 1.27 eV for interstitial Be (2+), 0.66 eV for As on Sn (+), 2.03 eV for As on Be (3+), 2.10 eV for As on Zn (3+), 1.87 eV for As on Zn (2+, spin 1/2), 1.87 eV for As on Be (2+, spin 1/2), 2.84 eV for Zn on As (3+), 2.13 eV for Zn on As (2+, spin 1/2), 3.42 eV for interstitial As (3+), 5.03 eV for interstitial Sn (4+), 4.26 eV for interstitial Sn (3+, spin 1/2), 1.55 eV for the As vacancy (+), 3.14 eV for interstitial As (2+, spin 1/2), 1.57 eV for Sn on Zn (+, spin 1/2), 1.67 eV for Zn on As (+), 3.40 eV for interstitial Sn (2+), 1.74 eV for Sn on Be (+, spin 1/2), 1.97 eV for interstitial Zn (+, spin 1/2), 2.02 eV for As on Zn (+), 2.09 eV for As on Be (+), 2.60 eV for Be on As (+), 2.71 eV for interstitial As (+) and 4.01 eV for interstitial Sn (+, spin 1/2). Where a defect costs more at a greater charge, by these energies it never takes that charge with the Fermi level in the gap. Sn on Zn (2+) has 4 As at 2.60 Å, where Zn had 4 As at 2.45 Å.", "n-type limit: 0.04 eV, counted from the conduction-band bottom into the gap. With the Fermi level there, Zn on Sn (2−) costs nothing. By HSE06's edges that is too near the edge to tell whether n-type doping is hindered. This is with chemical potentials, counted from the elements at 0 K, of −0.85 eV for Be, −0.88 eV for Zn, −0.15 eV for Sn and −0.01 eV for As, in equilibrium with solid BeSnAs₂ from the Materials Project, solid ZnSnAs₂ from the Materials Project, solid SnAs₂ (structure by analogy) and solid SnAs (structure by analogy). The limit depends on how stable solid SnAs really is, for which only a predicted structure was used.", "In that growth, with the Fermi level at the conduction-band bottom, the formation energies, in the order in which the acceptors would pin it, are −0.08 eV for Zn on Sn (2−), −0.03 eV for the Be vacancy (2−), 0.04 eV for Be on Sn (2−), 0.21 eV for the Zn vacancy (2−), 2.06 eV for the Sn vacancy (4−), 1.98 eV for the Sn vacancy (3−, spin 1/2), 0.92 eV for the Be vacancy (−, spin 1/2), 1.00 eV for Zn on Sn (−, spin 1/2), 3.14 eV for interstitial As (3−), 3.21 eV for Zn on As (3−), 1.08 eV for Sn on As (−), 2.27 eV for the Sn vacancy (2−, spin 1), 1.14 eV for the Zn vacancy (−, spin 1/2), 3.45 eV for Be on As (3−), 2.68 eV for Zn on As (2−, spin 1/2), 1.41 eV for the As vacancy (−), 3.12 eV for Be on As (2−, spin 1/2), 3.12 eV for interstitial As (2−, spin 1/2), 2.48 eV for Zn on As (−), 2.63 eV for interstitial As (−), 2.84 eV for the Sn vacancy (−, spin 3/2) and 3.18 eV for Be on As (−). Where a defect costs more at a greater charge, by these energies it never takes that charge with the Fermi level in the gap. Zn on Sn (2−) has 4 As at 2.47 Å, where Sn had 4 As at 2.63 Å.", "The As vacancy (3+), the As vacancy (2+), Be on As (3+), Be on As (2+), Zn on As (5+) and Zn on As (4+) are left out, since each doesn't hold that charge here, and takes electrons from the valence band or from distant atoms. The As vacancy (3−) and the As vacancy (2−) are left out, since each doesn't hold that charge here, and gives electrons to the conduction band or to distant atoms. Whether a defect holds a charge was tested only in PBEsol or r²SCAN, so a state that is left out might be held with the Fermi level between r²SCAN's band edge and HSE06's. Both limits lie beyond r²SCAN's own band edges, so such a state could pin the Fermi level sooner. A hole or an electron in a wide orbital that is made of a band's own states is taken to move with that band's edge from r²SCAN to HSE06. The formation energies above include that change, which is 0.17 eV for interstitial Zn (+, spin 1/2), 0.37 eV for interstitial Sn (4+), 0.19 eV for interstitial Sn (3+, spin 1/2), 0.17 eV for Sn on Be (+, spin 1/2), 0.17 eV for Sn on Zn (+, spin 1/2), 0.19 eV for the Be vacancy (−, spin 1/2), 0.19 eV for the Zn vacancy (−, spin 1/2), 0.17 eV for interstitial As (2−, spin 1/2) and 0.19 eV for Zn on Sn (−, spin 1/2).", "The remaining notes are on the crystal's structure and ground state.", "At its size, the gap in r²SCAN is typically 20 to 40% too narrow, by our tests, and can be under half the real one."]}, "run_times": {"this_property": ["Our DFT code, r²SCAN single point (8 atoms, 4×4×4 k-mesh): 10 s on 4 vCPUs (Intel Xeon Platinum 8488C).", "Our DFT code, HSE06 single point with band energies (8 atoms, 75 k-points, bands at 2 k-points): 56 s on 16 vCPUs (AMD EPYC).", "Our DFT code, r²SCAN single point with band energies (8 atoms, 5×5×5 k-mesh, bands at 4 k-points): 11 s on 4 vCPUs (Intel Xeon Platinum 8488C).", "Our DFT code, r²SCAN DFPT Γ-point phonons, permittivity and Born charges with their ground state (8 atoms, 200 k-points, further k-points of its own for the field's response): 5.3 min on 4 vCPUs (Intel Xeon 6975P-C).", "pydefect, finite-size charge corrections, 146 runs: 2 to 3 s each on 4 vCPUs, summing to 5.1 min.", "Its runs, timed or not, include those on the perfect crystal, and any on an element, but not those behind its hull of competing phases."]}}